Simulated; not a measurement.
{"material": "amorphous Sn₆₁Ga₁₈In₁₂Zn₉ oxide", "family": "amorphous oxide semiconductors", "design": {"base": "Sn", "second": "Zn", "second_percent": 9, "third": "In", "third_percent": 12, "fourth": "Ga", "fourth_percent": 18}, "nominal_atomic_percent": {"Ga": 6.52, "In": 4.35, "O": 63.77, "Sn": 22.1, "Zn": 3.26}, "method": "One cell of this glass, which learned potentials quenched from the melt and DFT then relaxed. One cell's values scatter about the glass's. Springs kept the hot anions from pairing. So fast a quench leaves more disorder than a real glass has, and the composition may really crystallise or unmix. VASP then calculated the cells in r²SCAN+rVV10 at one k-point, without spin. A cell counts as relaxed if no force is over 0.15 eV/Å. A learned potential proposes how the ions follow a strain or a field, and directions in which it slides are pinned. That can leave one cell's modulus a fifth too high. The moduli are Voigt's averages, an upper bound. Neighbours are counted within 1.32 times the cation's usual distance to its three nearest anions, and their means are over the cations. The mean bond length averages each kind of bond's median. The formation energy is from the elements' crystals and molecules, whose runs had their own cutoff and k-meshes, with no correction. The electrons' responses are plain r²SCAN's. The spectrum is of independent electrons on a finer mesh, with the empty bands raised by HSE06's shift. Tauc's line is fitted where α is 30,000 to 200,000 per cm, and no gap is given where it ends well below the cells' lowest transitions. The index is at 633 nm, from ε∞ in a finite field, with that spectrum's dispersion.", "check_against_measurements": {"summary": "Against measurements on dense films and bulk glasses of oxides and oxynitrides, this method's mean error, and its root-mean-square error in a change, were: density 1% low and 5% (45 cases); Young's modulus 18% low and 21% (29 cases); index 1% high and 3% (34 cases); dielectric constant κ 3% low and 37% (76 cases); Tauc gap 13% low and 23% (31 cases, and 1 with no value). Over amorphous materials of all sorts, they were 1% high and 2% for 50 bond lengths, and 1% high and 13% for 53 coordination numbers. No formation energy or thermal conductivity was compared.", "properties": {"density": {"bar": "met", "least_change_taken_as_resolved": "12%"}, "Young's modulus": {"bar": "missed, with an error in a change of 21% (23% among films), against a bar of 11% and 64% for predicting no change", "least_change_taken_as_resolved": "26%"}, "refractive index": {"bar": "missed, with an error in a change of 4.1% among films, against a bar of 3.5% and 19% for predicting no change", "least_change_taken_as_resolved": "7%"}, "dielectric constant κ": {"bar": "missed, with an error in a change of 37% (45% among films), against a bar of 15% and 90% for predicting no change", "least_change_taken_as_resolved": "57%"}, "mean bond length": {"bar": "missed, with an error in a change of 2.7% among films, against a bar of 2% and 22% for predicting no change", "least_change_taken_as_resolved": "4%"}, "mean coordination number": {"bar": "missed, with an error in a change of 13% (15% among films), against a bar of 10% and 69% for predicting no change", "least_change_taken_as_resolved": "17%"}}}, "atoms_in_the_cell": {"Ga": 6, "In": 4, "O": 63, "Sn": 22, "Zn": 4}, "density_g_per_cm3": 6.426, "youngs_modulus_gpa": 116.74, "mean_coordination": 5.472, "mean_bond_length_angstrom": 2.048, "formation_energy_ev_per_atom": -1.773, "bulk_modulus_gpa": 111.453, "shear_modulus_gpa": 44.039, "failures": [], "structure_from_the_learned_potential": {"cubic_cell_side_angstrom": 10.712, "positions_angstrom": {"Ga": [[5.209, 7.378, 0.906], [6.003, 2.838, 1.818], [1.769, 1.473, 4.161], [6.35, 0.551, 7.74], [8.401, 8.843, 8.978], [3.567, 1.956, 10.302]], "In": [[0.611, 4.197, 5.193], [2.416, 5.71, 7.352], [10.581, 1.535, 10.015], [4.676, 10.375, 2.589]], "O": [[3.789, 2.907, 6.428], [0.131, 8.684, 2.013], [10.029, 8.979, 8.212], [7.742, 10.322, 2.154], [8.276, 1.61, 10.489], [0.478, 2.079, 5.458], [0.453, 10.249, 10.525], [2.341, 0.598, 6.074], [0.956, 0.284, 3.061], [4.898, 3.43, 3.206], [9.013, 4.141, 6.064], [2.043, 3.337, 3.78], [9.277, 6.655, 2.148], [8.658, 1.528, 4.578], [4.747, 8.819, 8.169], [10.207, 6.012, 7.948], [1.612, 7.72, 7.613], [8.784, 8.945, 3.971], [5.638, 1.163, 1.149], [3.66, 8.236, 5.647], [6.281, 3.237, 5.594], [6.097, 3.946, 0.299], [7.739, 3.181, 2.488], [5.311, 9.228, 0.635], [3.062, 8.931, 2.728], [5.929, 9.023, 4.071], [6.063, 0.989, 3.757], [2.439, 10.043, 8.476], [10.627, 1.947, 1.302], [4.296, 3.377, 9.092], [0.572, 4.747, 0.858], [9.863, 4.303, 3.606], [10.592, 1.247, 7.923], [8.598, 4.701, 0.437], [9.775, 3.502, 9.278], [1.252, 3.938, 7.237], [4.49, 5.532, 7.481], [6.566, 6.671, 6.159], [9.249, 6.981, 5.742], [7.105, 10.185, 9.022], [0.78, 7.984, 4.597], [10.524, 9.993, 5.813], [2.256, 5.47, 9.426], [7.412, 5.491, 3.882], [6.608, 7.227, 2.092], [6.792, 2.306, 8.167], [7.771, 10.683, 6.439], [1.881, 5.836, 5.41], [1.943, 2.039, 9.367], [3.382, 3.428, 0.862], [5.08, 0.394, 6.395], [0.118, 7.129, 10.336], [7.642, 7.331, 8.359], [7.014, 4.812, 8.281], [2.561, 8.512, 0.012], [5.205, 6.62, 9.892], [4.754, 0.75, 9.293], [4.295, 6.167, 3.943], [3.168, 0.361, 0.742], [8.283, 8.989, 0.081], [4.125, 5.925, 1.322], [1.884, 6.069, 2.77], [3.507, 0.977, 3.768]], "Sn": [[1.77, 2.03, 7.37], [3.252, 4.547, 2.676], [9.608, 0.946, 6.268], [7.975, 3.51, 4.464], [8.781, 8.574, 1.946], [6.068, 7.002, 4.215], [0.186, 5.183, 9.642], [9.831, 3.633, 1.684], [2.626, 7.372, 4.144], [3.922, 9.775, 9.901], [8.413, 5.775, 7.116], [1.01, 8.662, 9.366], [7.1, 0.065, 0.288], [3.516, 9.828, 6.741], [7.726, 3.432, 9.751], [7.451, 10.424, 4.336], [4.048, 4.911, 10.307], [5.681, 7.073, 7.959], [1.638, 9.93, 1.484], [5.418, 3.67, 7.441], [0.011, 8.09, 6.461], [4.765, 2.026, 4.881]], "Zn": [[10.698, 9.614, 3.917], [7.524, 5.525, 1.779], [0.56, 6.699, 1.509], [9.355, 6.311, 3.997]]}}, "structure_relaxed_by_dft": {"cubic_cell_side_angstrom": 10.713, "positions_angstrom": {"Ga": [[5.203, 7.386, 0.899], [5.998, 2.837, 1.819], [1.764, 1.469, 4.167], [6.332, 0.552, 7.749], [8.405, 8.843, 8.978], [3.572, 1.953, 10.309]], "In": [[0.602, 4.199, 5.202], [2.415, 5.71, 7.357], [10.577, 1.532, 10.019], [4.679, 10.378, 2.581]], "O": [[3.787, 2.885, 6.441], [0.121, 8.684, 2.007], [10.038, 8.976, 8.207], [7.753, 10.334, 2.161], [8.268, 1.613, 10.485], [0.46, 2.081, 5.451], [0.472, 10.25, 10.522], [2.325, 0.586, 6.07], [0.964, 0.284, 3.046], [4.894, 3.431, 3.213], [9.006, 4.133, 6.079], [2.05, 3.342, 3.796], [9.273, 6.645, 2.146], [8.645, 1.539, 4.579], [4.76, 8.821, 8.161], [10.217, 5.999, 7.968], [1.621, 7.727, 7.614], [8.768, 8.919, 3.975], [5.631, 1.164, 1.135], [3.682, 8.228, 5.641], [6.274, 3.244, 5.594], [6.101, 3.967, 0.303], [7.74, 3.18, 2.487], [5.326, 9.241, 0.619], [3.075, 8.918, 2.716], [5.926, 9.033, 4.061], [6.072, 1.001, 3.754], [2.443, 10.049, 8.47], [10.613, 1.934, 1.311], [4.309, 3.381, 9.098], [0.577, 4.723, 0.865], [9.858, 4.307, 3.616], [10.596, 1.236, 7.93], [8.606, 4.698, 0.428], [9.772, 3.492, 9.263], [1.261, 3.931, 7.243], [4.497, 5.534, 7.447], [6.583, 6.7, 6.156], [9.29, 6.965, 5.756], [7.105, 10.186, 9.028], [0.823, 8.055, 4.606], [10.47, 10.012, 5.805], [2.267, 5.46, 9.436], [7.395, 5.492, 3.879], [6.616, 7.239, 2.083], [6.792, 2.312, 8.167], [7.754, 10.691, 6.442], [1.85, 5.855, 5.42], [1.941, 2.037, 9.377], [3.389, 3.421, 0.874], [5.071, 0.39, 6.382], [0.121, 7.122, 10.343], [7.645, 7.316, 8.384], [7.013, 4.817, 8.278], [2.577, 8.498, 10.713], [5.194, 6.62, 9.88], [4.757, 0.754, 9.272], [4.294, 6.156, 3.957], [3.174, 0.351, 0.735], [8.309, 9.002, 0.083], [4.14, 5.92, 1.337], [1.882, 6.063, 2.772], [3.51, 0.966, 3.766]], "Sn": [[1.777, 2.023, 7.378], [3.25, 4.546, 2.682], [9.587, 0.975, 6.28], [7.966, 3.52, 4.467], [8.776, 8.566, 1.947], [6.061, 7.013, 4.217], [0.196, 5.171, 9.653], [9.822, 3.626, 1.698], [2.629, 7.367, 4.145], [3.928, 9.775, 9.889], [8.431, 5.777, 7.131], [1.012, 8.652, 9.369], [7.106, 0.063, 0.294], [3.515, 9.822, 6.735], [7.726, 3.435, 9.743], [7.452, 10.428, 4.337], [4.054, 4.91, 10.32], [5.688, 7.069, 7.953], [1.645, 9.916, 1.483], [5.415, 3.674, 7.436], [0.029, 8.12, 6.449], [4.761, 2.024, 4.879]], "Zn": [[10.678, 9.644, 3.909], [7.512, 5.521, 1.765], [0.555, 6.689, 1.516], [9.331, 6.325, 3.999]]}}, "run_times": ["melt and quench on the learned potential PET-MAD-S 1.6 (with VASP's single points, to correct its pressure), 6 runs (97 to 102 atoms): 3,546 to 5,884 s each on 16 vCPUs (AMD EPYC, Intel Xeon).", "r²SCAN+rVV10 relaxation in VASP, 6 runs (97 to 102 atoms): 604 to 5,698 s each on 16 vCPUs (AMD EPYC, Intel Xeon).", "r²SCAN response to a field in VASP, 4 runs (97 to 102 atoms): 2,249 to 3,079 s each on 16 vCPUs (AMD EPYC).", "r²SCAN+rVV10 force constants in VASP, 4 runs (97 to 102 atoms): 1,363 to 1,967 s each on 16 vCPUs (AMD EPYC, Intel Xeon).", "r²SCAN+rVV10 elastic constants in VASP, 6 runs (97 to 102 atoms): 2,207 to 3,429 s each on 16 vCPUs (AMD EPYC, Intel Xeon).", "HSE06 levels in VASP, 4 runs (97 to 102 atoms): 203 to 402 s each on 16 vCPUs (AMD EPYC, Intel Xeon).", "r²SCAN optical spectrum in VASP, 4 runs (97 to 102 atoms): 2,016 to 2,369 s each on 16 vCPUs (AMD EPYC, Intel Xeon)."]}